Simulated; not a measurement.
{"material": "amorphous SiO₂/largely crystalline HfO₂ with an oxide layer of 75% Ti and 25% Tb", "family": "dipole layers between amorphous silica and largely crystalline hafnia", "design": {"dopant": "Tb", "codopant": "Ti", "share": 75}, "added_cations_1e14_per_cm2": {"Tb": 1.81, "Ti": 5.44}, "method": "Learned potentials made this structure. NEP89 quenched the two films, and PET-MAD relaxed them, and then, with every mass set to 25 u, melted the middle of the stack at 5000 K, held it at 3200 K for 4.5 ps, cooled it to 1400 K in 9 ps and then to 100 K, and relaxed it. r²SCAN in our DFT code at 500 eV (PAW, Γ point, dipole correction) then relaxed it for up to 12 steps, towards 0.12 eV/Å. Atoms tagged 0 stayed where the potentials put them, and those tagged 2 moved as one body. The undoped stacks' and crystalline oxides' values were calculated beforehand in our DFT code, with the same PAW files. A threshold shift is the vacuum step of a blank, which is the same stack with a layer of HfO₂, less this stack's. The learned potential is poor for open 4f shells, so it melted Y in place of Tb, and only the DFT relaxation tells the two apart. There Tb is trivalent, with its 4f electrons held in the core, so their levels are left out of the gap.", "check_against_measurements": "This method missed its check: for six elements, differences between mean shifts were 0.32 V off, where 0.25 was allowed and predicting no change gives 0.44. That supports a large change's direction, and not its size. The other quantities are unchecked. No measured shift was compared for Tb. Measured with Ti alone, in other stacks: about +0.25 V for 1 nm of its oxide (Maeng et al., Applied Physics Letters 96, 082905, 2010).", "limits": "There is no silicon channel, gate metal or fixed charge, and the layer was put at the interface by hand. The potentials have no explicit long-range electrostatics. PET-MAD's energies favour large dipoles more than r²SCAN's do, so it probably exaggerates differences between layers. The slab's free faces can set its gap. The melt's height is fixed by an assumed volume for each oxide, which the added thickness mostly repeats.", "note": "This is one small glass. Its step scatters from glass to glass by 0.6 to 1.2 V, depending on the layer, so only the mean of many is a prediction. A state's shares are as our DFT code divides it among the atoms, and another division would give other shares.", "caution": "Some of these results are doubtful; see the notes after them.", "zero_of_the_shifts": "The blank only adds HfO₂ to HfO₂, which should shift nothing, yet its vacuum step lies 0.26 ± 0.05 V from that of the stack with no layer, for an unknown cause. So the zero of these shifts is unsure by about that much, and those from the blank were mostly more negative than the measured ones. This layer's mean shift is negative from the blank and positive from the stack with no layer, so the calculation doesn't show which way it moves a threshold.", "threshold_shift_of_all_cells_V": {"mean": -0.127, "standard_error": 0.06, "cells": 128, "mean_from_the_stack_with_no_layer": 0.138}, "r2SCAN": {"vacuum_step_hafnia_less_silica_eV": -0.655, "slab_gap_eV": 3.367, "highest_filled_state_shares": {"O": 0.96, "Si": 0.0, "Hf": 0.04, "Ti": 0.0, "Tb": 0.0}, "lowest_empty_state_shares": {"O": 0.51, "Si": 0.48, "Hf": 0.0, "Ti": 0.01, "Tb": 0.0}, "threshold_shift_V": -0.962, "largest_force_left_eV_per_angstrom": 1.765, "dopants": {"Tb": {"effective_coordination_number": 6.15, "oxygen_bond_angstrom": 2.33, "share_of_its_oxygens_on_Si": 0.23, "share_of_its_oxygens_on_Hf": 0.69}, "Ti": {"effective_coordination_number": 4.34, "oxygen_bond_angstrom": 1.865, "share_of_its_oxygens_on_Si": 0.32, "share_of_its_oxygens_on_Hf": 0.56}}, "Si_O_Si_bridges": 41, "oxygens_on_one_Si": 13, "O_O_bonds": 0}, "structure_from_the_learned_potentials": {"cell_angstrom": [10.5, 10.5, 29.0], "elements": "O O O O Si O Si O O O O O Si O O Si Si Si O Si Si O O O Si O Si O O Si O O O Si O O O O O Si Si O O Si O O O O O Si Si O O O O O O Si Si O Si O O O Si Si O O Si O O Si O O Hf Hf O O O O O O O O O Hf Hf O Hf O Hf Hf Hf Hf O O Hf O Hf O O O O O O O O Hf Hf O Hf Hf Hf O O O Hf O O O O O O Hf O Hf O O O O O O Hf Hf O O O Hf O O O O Hf Hf O O O Ti Ti O O O O Ti O Ti O Tb O Tb Ti Ti O O O O O", "tags": "10110000110111101011100100001110110111110001000101110100000011100101001011211212112221121211122221221211121222221122222121121111121221211112221211111111111111111111111", "positions_angstrom": [[10.198, 8.874, 12.841], [8.443, 6.073, 7.874], [6.18, 4.768, 11.994], [5.221, 0.022, 12.015], [9.724, 2.888, 8.355], [2.887, 0.908, 8.059], [4.263, 3.494, 7.027], [10.034, 6.24, 5.864], [0.709, 8.854, 10.239], [0.653, 0.511, 11.635], [4.219, 4.968, 6.36], [8.296, 6.099, 10.502], [3.494, 1.8, 9.26], [5.78, 6.523, 10.118], [0.73, 9.848, 15.158], [7.697, 0.242, 5.885], [1.681, 1.77, 11.769], [8.454, 5.959, 6.24], [7.0, 1.64, 10.972], [2.187, 6.777, 15.093], [3.23, 7.71, 12.491], [3.634, 6.554, 8.222], [2.22, 6.694, 6.058], [8.749, 3.182, 12.035], [1.938, 1.7, 6.973], [7.77, 4.581, 5.65], [6.352, 8.117, 6.144], [4.83, 7.526, 6.0], [7.324, 7.015, 12.671], [5.949, 0.479, 10.667], [7.592, 3.886, 9.612], [3.028, 2.708, 6.271], [8.909, 8.823, 9.026], [8.591, 5.158, 9.227], [8.655, 2.882, 7.168], [9.251, 1.955, 9.612], [4.641, 8.265, 13.045], [2.646, 6.62, 13.51], [2.391, 2.068, 10.36], [8.174, 2.68, 10.627], [7.491, 9.409, 8.528], [9.236, 10.458, 5.441], [0.541, 7.594, 7.958], [0.793, 9.423, 11.755], [6.641, 9.567, 5.412], [3.904, 3.24, 8.62], [10.012, 4.357, 8.99], [6.652, 9.761, 9.866], [6.643, 8.289, 7.727], [4.275, 6.683, 9.712], [6.939, 6.11, 11.436], [2.254, 8.953, 12.255], [7.672, 0.173, 7.519], [8.79, 8.789, 15.109], [0.144, 10.117, 7.726], [0.609, 8.67, 5.557], [5.844, 3.1, 6.856], [0.024, 8.908, 8.806], [0.727, 7.261, 6.358], [7.322, 1.73, 5.332], [9.908, 9.682, 14.27], [0.919, 3.082, 12.231], [3.325, 7.025, 10.924], [1.306, 0.767, 5.801], [0.179, 10.134, 6.096], [5.172, 9.773, 13.443], [0.671, 2.4, 7.774], [10.006, 5.16, 13.472], [3.73, 6.478, 6.624], [7.495, 7.1, 5.598], [4.803, 1.039, 9.716], [7.357, 3.101, 6.239], [0.514, 6.942, 17.933], [4.492, 3.631, 18.085], [7.386, 7.123, 23.239], [8.489, 2.036, 18.098], [2.126, 5.164, 19.532], [8.534, 1.874, 23.667], [2.804, 1.3, 12.808], [8.86, 3.625, 21.854], [7.248, 2.116, 19.685], [0.124, 8.668, 20.058], [3.283, 5.37, 23.665], [0.886, 3.621, 21.662], [0.847, 8.873, 23.62], [1.524, 7.145, 19.638], [3.117, 1.96, 14.603], [8.535, 8.872, 23.668], [6.053, 3.718, 19.481], [6.134, 3.626, 21.655], [3.917, 9.659, 16.598], [3.405, 1.963, 18.322], [9.101, 6.208, 18.488], [7.386, 3.624, 23.241], [3.289, 8.877, 23.664], [6.093, 8.875, 23.609], [4.725, 8.876, 22.134], [5.804, 8.929, 16.847], [9.977, 8.874, 22.145], [3.288, 1.874, 23.663], [2.867, 8.121, 15.759], [3.605, 3.624, 21.846], [5.294, 8.893, 20.0], [6.735, 2.334, 13.893], [3.111, 1.164, 16.467], [3.61, 7.124, 21.854], [7.689, 7.749, 18.561], [4.725, 1.876, 22.134], [7.389, 0.122, 23.241], [0.844, 1.875, 23.622], [9.977, 1.875, 22.146], [2.139, 3.622, 23.244], [6.06, 0.277, 19.602], [1.882, 3.5, 17.62], [8.858, 7.127, 21.849], [6.088, 5.374, 23.611], [2.139, 7.124, 23.245], [6.136, 7.122, 21.653], [0.888, 7.126, 21.66], [4.921, 5.387, 20.048], [3.608, 0.126, 21.847], [10.362, 1.478, 17.3], [2.024, 9.502, 17.784], [2.143, 0.123, 23.246], [4.311, 3.489, 14.229], [5.755, 7.074, 19.242], [9.266, 0.623, 13.858], [7.819, 10.491, 18.662], [4.794, 1.958, 20.025], [0.841, 5.378, 23.613], [1.353, 2.792, 14.871], [8.531, 5.376, 23.664], [4.722, 5.373, 22.136], [0.744, 3.589, 19.437], [6.093, 1.876, 23.608], [4.226, 10.427, 14.616], [10.166, 5.464, 20.037], [3.34, 5.305, 17.846], [8.386, 6.08, 16.546], [8.861, 0.124, 21.855], [0.887, 0.123, 21.665], [6.136, 0.123, 21.654], [7.807, 9.23, 17.056], [9.973, 5.377, 22.14], [9.873, 1.986, 19.872], [1.94, 1.814, 19.581], [3.439, 7.192, 18.733], [5.942, 3.929, 13.644], [6.847, 5.069, 16.717], [9.368, 3.148, 15.239], [6.657, 9.936, 14.058], [0.601, 7.124, 15.261], [7.03, 3.384, 17.435], [7.61, 0.923, 14.557], [5.405, 6.006, 17.393], [0.286, 2.975, 16.384], [2.699, 5.545, 15.988], [8.768, 6.651, 14.307], [9.862, 9.269, 17.473], [0.491, 0.09, 19.195], [0.815, 8.639, 16.636], [10.039, 3.448, 13.396], [9.755, 3.933, 17.948], [7.325, 5.322, 19.092], [4.618, 0.298, 18.203], [6.704, 5.047, 14.876], [7.761, 0.795, 16.361]]}, "structure_after_r2SCAN": {"cell_angstrom": [10.5, 10.5, 29.0], "elements": "O O O O Si O Si O O O O O Si O O Si Si Si O Si Si O O O Si O Si O O Si O O O Si O O O O O Si Si O O Si O O O O O Si Si O O O O O O Si Si O Si O O O Si Si O O Si O O Si O O Hf Hf O O O O O O O O O Hf Hf O Hf O Hf Hf Hf Hf O O Hf O Hf O O O O O O O O Hf Hf O Hf Hf Hf O O O Hf O O O O O O Hf O Hf O O O O O O Hf Hf O O O Hf O O O O Hf Hf O O O Ti Ti O O O O Ti O Ti O Tb O Tb Ti Ti O O O O O", "tags": "10110000110111101011100100001110110111110001000101110100000011100101001011211212112221121211122221221211121222221122222121121111121221211112221211111111111111111111111", "positions_angstrom": [[10.276, 9.16, 12.676], [8.443, 6.073, 7.874], [6.205, 5.052, 11.959], [4.975, 0.181, 11.74], [9.724, 2.888, 8.355], [2.887, 0.908, 8.059], [4.263, 3.494, 7.027], [10.034, 6.24, 5.864], [0.768, 8.841, 10.193], [0.741, 0.677, 11.211], [4.219, 4.968, 6.36], [8.354, 6.147, 10.462], [3.646, 1.762, 9.196], [5.843, 6.698, 10.035], [0.6, 10.1, 15.071], [7.697, 0.242, 5.885], [1.708, 1.919, 11.62], [8.454, 5.959, 6.24], [7.015, 1.675, 11.012], [2.131, 7.032, 14.892], [3.287, 7.971, 12.38], [3.634, 6.554, 8.222], [2.22, 6.694, 6.058], [8.786, 3.342, 11.92], [1.938, 1.7, 6.973], [7.77, 4.581, 5.65], [6.352, 8.117, 6.144], [4.83, 7.526, 6.0], [7.39, 7.329, 12.506], [5.983, 0.544, 10.536], [7.56, 3.927, 9.576], [3.028, 2.708, 6.271], [8.913, 8.813, 9.008], [8.6, 5.168, 9.221], [8.655, 2.882, 7.168], [9.202, 1.968, 9.587], [4.677, 8.504, 13.008], [2.629, 6.876, 13.338], [2.874, 2.002, 10.531], [8.155, 2.738, 10.594], [7.491, 9.409, 8.528], [9.236, 10.458, 5.441], [0.541, 7.594, 7.958], [0.883, 9.631, 11.592], [6.641, 9.567, 5.412], [3.904, 3.24, 8.62], [10.012, 4.357, 8.99], [6.713, 9.755, 9.899], [6.643, 8.289, 7.727], [4.331, 6.814, 9.659], [6.994, 6.352, 11.345], [2.351, 9.245, 12.137], [7.672, 0.173, 7.519], [8.655, 9.181, 14.755], [0.144, 10.117, 7.726], [0.609, 8.67, 5.557], [5.844, 3.1, 6.856], [0.024, 8.908, 8.806], [0.727, 7.261, 6.358], [7.322, 1.73, 5.332], [9.878, 10.001, 14.038], [0.957, 3.295, 11.834], [3.423, 7.276, 10.846], [1.306, 0.767, 5.801], [0.179, 10.134, 6.096], [5.128, 10.073, 13.238], [0.671, 2.4, 7.774], [10.034, 5.45, 13.196], [3.73, 6.478, 6.624], [7.495, 7.1, 5.598], [5.074, 1.09, 9.343], [7.357, 3.101, 6.239], [0.544, 7.185, 17.671], [4.413, 3.871, 17.746], [7.154, 7.427, 22.848], [8.369, 2.383, 17.752], [1.984, 5.529, 19.271], [8.302, 2.177, 23.276], [2.457, 1.451, 12.919], [8.628, 3.928, 21.463], [7.085, 2.44, 19.319], [-0.445, 8.726, 19.602], [3.052, 5.673, 23.274], [0.654, 3.924, 21.27], [0.615, 9.176, 23.229], [1.529, 7.495, 19.309], [3.054, 2.352, 14.468], [8.303, 9.175, 23.276], [5.989, 4.102, 19.102], [5.903, 3.929, 21.263], [3.783, 9.961, 16.298], [3.25, 2.252, 18.075], [9.024, 7.336, 18.528], [7.154, 3.927, 22.85], [3.058, 9.18, 23.272], [5.862, 9.178, 23.217], [4.494, 9.179, 21.743], [5.633, 9.236, 16.36], [9.746, 9.177, 21.754], [3.057, 2.177, 23.272], [2.722, 8.415, 15.556], [3.373, 3.927, 21.455], [4.955, 9.282, 19.663], [6.715, 2.773, 13.711], [2.848, 1.436, 16.226], [3.378, 7.428, 21.463], [7.224, 8.421, 18.427], [4.493, 2.179, 21.742], [7.157, 0.426, 22.849], [0.613, 2.178, 23.231], [9.745, 2.178, 21.755], [1.907, 3.926, 22.853], [5.949, 0.593, 19.227], [1.82, 3.806, 17.373], [8.626, 7.43, 21.458], [5.857, 5.678, 23.22], [1.907, 7.427, 22.854], [5.904, 7.426, 21.261], [0.656, 7.43, 21.269], [4.711, 5.651, 19.66], [3.377, 0.43, 21.456], [10.213, 1.577, 16.946], [1.786, 9.667, 17.72], [1.912, 0.427, 22.854], [4.309, 3.86, 14.136], [5.528, 7.457, 19.0], [9.356, 0.96, 13.558], [7.732, 10.869, 18.247], [4.662, 2.255, 19.668], [0.609, 5.681, 23.221], [1.343, 3.296, 14.57], [8.3, 5.68, 23.272], [4.491, 5.677, 21.745], [0.558, 3.96, 19.094], [5.861, 2.18, 23.216], [4.219, 10.752, 14.418], [9.898, 5.768, 19.623], [3.276, 5.552, 17.623], [8.4, 6.882, 16.549], [8.63, 0.427, 21.463], [0.656, 0.426, 21.274], [5.905, 0.426, 21.263], [7.597, 9.595, 16.62], [9.741, 5.68, 21.748], [9.679, 2.314, 19.519], [1.717, 2.077, 19.244], [3.365, 7.507, 18.384], [5.958, 4.373, 13.658], [6.973, 5.651, 16.701], [9.36, 3.338, 14.904], [6.654, 10.397, 13.634], [0.538, 7.343, 15.027], [7.004, 3.868, 17.19], [7.662, 1.336, 14.159], [5.34, 6.335, 17.136], [0.214, 3.12, 16.104], [2.681, 5.82, 15.764], [8.786, 6.928, 14.179], [9.563, 9.144, 17.22], [0.178, 0.346, 18.873], [0.693, 8.786, 16.425], [10.162, 3.737, 13.152], [9.723, 4.009, 17.506], [7.284, 5.884, 18.818], [4.553, 0.649, 17.799], [6.926, 5.488, 14.787], [7.62, 1.13, 15.963]]}, "notes_on_the_results": {"known_limit": "Where our DFT code holds a lanthanide's 4f shell in the core, it uses pslibrary's PAW files with an added f projector. That projector was set by agreement with VASP, so a repeat in VASP isn't wholly independent. "}, "run_times": ["melt and quench of 2 cells with the learned potential PET-MAD, 64 runs (167 atoms): 2,082 to 5,155 s each on 4 vCPUs (AMD EPYC, Intel Xeon).", "r²SCAN relaxation in our DFT code, 128 runs (167 atoms): 120 to 1,335 s each on 16 vCPUs (AMD EPYC, Intel Xeon).", "HSE06 single point in our DFT code, 4 runs (167 atoms): 457 to 1,070 s each on 16 vCPUs (AMD EPYC, Intel Xeon)."]}